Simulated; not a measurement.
{"formula": "Y3Au2Ga7", "space_group": "Cmmm", "property": "optical response and colour of a metal", "method": {"name": "r²SCAN", "program": "dft", "known_error": "In our tests on 21 metals, its reflectance near 633 nm missed the measured one by 4 percentage points in the median, but by 19 to 28 in copper, TiN and AuAl₂, and in an earlier test by 38 in VN."}, "notes": ["The spectrum is that of independent particles, without local fields or spin–orbit coupling. The free electrons' damping isn't calculated, but taken as 0.1 eV. The transitions between bands are smeared by 0.1 eV, and their lifetimes, which would smooth peaks and dips, are left out.", "A reflectance is a flat surface's at normal incidence, and the colour is that of its mirror reflection in daylight. They and ε are means over polarisations. The film is free-standing and has that mean ε, and the sunlight is AM1.5G. The sphere is far smaller than the wavelength, and a value for a range is a mean over photon energy.", "The lowest plasmon is taken as the first energy at which ε₁ rises through zero with an ε₂ under 2, or under 5 if that zero is sharp. The strongest peak of energy loss can lie far higher. Over 8 eV ε₁ often grazes zero, so the plasmon can be many eV wide, and another zero could have counted. Its energy hasn't been tested against measurement."], "values": {"unscreened_plasma_energy_of_free_electrons_eV": 4.54, "least_unscreened_plasma_energy_over_polarisations_eV": 2.79, "polarisation_of_plasmon_and_onset": "along a", "lowest_plasmon_eV": 13.9, "interband_onset_eV": null, "reflectance_percent": {"450 nm": 56, "550 nm": 59, "633 nm": 60, "650 nm": 60}, "permittivity_at_633_nm": {"ε1": -4.9, "ε2": 23}, "interband_ε2": {"0.5 eV": 47, "0.75 eV": 46, "1 eV": 39, "1.25 eV": 32, "1.5 eV": 29, "2 eV": 22, "3 eV": 14, "5 eV": 8.2}, "plasmonic_quality_−ε1/ε2_at_633_nm": 0.21, "colour_CIELAB": {"L*": 81, "a*": -1, "b*": 2, "C*": 2}, "sunlight_absorbed_by_an_opaque_piece_percent": 38, "daylight_through_a_10_nm_film_percent": 21, "width_of_hyperbolic_range_eV": 0.0, "absorption_of_a_small_sphere_in_water_um2_per_um3": {"400 to 700 nm": 16, "700 to 1350 nm": 4.7}, "mean_interband_ε2_from_800_to_2500_nm": 38}, "structure": {"cell": {"a": 4.203, "b": 26.902, "c": 4.206}, "sites": [["Y", "2a", 0, 0, 0], ["Y", "4j", 0, 0.3155, 0.5], ["Au", "4i", 0, 0.135, 0], ["Ga", "2c", 0.5, 0, 0.5], ["Ga", "4i", 0, 0.227, 0], ["Ga", "4i", 0, 0.4199, 0], ["Ga", "4j", 0, 0.0801, 0.5]], "relaxed_in": "r²SCAN", "starting_structure": "a calculated one from the Alexandria database"}, "ground_state": {"method": "r²SCAN", "program": "dft", "energy_above_hull_meV_per_atom": 46, "magnetic_order": "none"}, "notes_on_the_results": {"notes": ["The free electrons' plasma energy is 4.54 eV (5.2 along a, 2.8 along b and 5.2 along c). The plasmon is given for light polarised along a, where the crystal conducts best. With the transitions between bands, the lowest plasmon lies at 13.90 eV, where that polarisation's ε₁ rises through zero and ε₂, with the free electrons' part, is 0.48.", "For light polarised along a, the ε₂ of the transitions between bands is already over 1 at 0.3 eV, the lowest energy that is looked at, so no onset is given. A clear window, in which it stays under 1 just above the plasmon, is looked for only where the plasmon lies under 5 eV.", "At 633 nm, depending on the polarisation, it reflects 61% along a, 56% along b and 62% along c, a contrast of 6 points.", "The absorption of a small sphere of it in water has no strong, clear peak between 0.5 and 5 eV, but rises to 64 μm² per μm³ by 5 eV. The sphere's plasmon needs ε₁ near −3.5 and a small ε₂.", "From 0.41 eV to 1.05 eV, ε₁ is negative for one polarisation and positive for another, and that is the widest of several such stretches. But to count as hyperbolic it has to be larger in size than ε₂ in both, and no such range is 0.05 eV wide. Within that stretch it comes nearest at 0.56 eV, where ε is −60 + 56i along a, 18 + 72i along b and −54 + 43i along c."]}, "run_times": {"this_property": ["r²SCAN single point with independent-particle optics (12 atoms, 240 k-points, 168 bands, k·p interpolation between the k-points): 2.9 min on 4 vCPUs (AMD EPYC)."]}}